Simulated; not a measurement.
{"formula": "LiErP4O12", "space_group": "C2/c", "property": "lattice thermal conductivity", "of": {"temperature_K": 600}, "method": {"name": "the phonons' Boltzmann equation with three-phonon, four-phonon and isotope scattering, and wave-like tunnelling between branches, on forces from r²SCAN", "program": "Our DFT code, phono3py 4.13 and FourPhonon 1.3, with our own scripts for the force constants", "known_error": "In our test of r²SCAN near 300 K on 44 crystals that are bonded in three dimensions, it lay typically 13% above single crystals' measured values and 50% above polycrystals', and one in ten was off by a factor of 2."}, "notes": ["The crystal is taken as perfectly ordered, and any mixing of its elements on one kind of site, as in a solid solution, would usually lower the conductivity, and greatly if their masses differ widely.", "The conductivity is a mean over directions, for the perfect lattice as it is at 0 K, whether or not that survives to this temperature.", "The force constants were fitted to the forces in 70 randomly displaced supercells, with Born charges found by perturbation theory in our DFT code with r²SCAN.", "The strongest bonds set the cubic forces' share, which says little of a loosely held atom.", "The carriers' medians are weighted by the heat that each mode carries, and that of the free path needn't be the product of the other two. These medians follow whichever modes still carry the heat, so more scattering can raise them.", "Branches are counted from the lowest at each wavevector.", "The phonons' mesh has 150 wavevectors, and a listed mode's share of the heat is that of all its equivalent wavevectors together. The modes nearest Γ also stand for the longer waves that the mesh misses, so their shares, and those of the lowest frequencies, depend on the mesh. The four-phonon rates are sampled at random, so the lifetime and share of a mode that is scattered mostly that way can be far off.", "Tunnelling between branches is in the conductivity, and is left out of the shares of the heat and of the medians.", "The 4f levels of Er, which scatter phonons and hold heat in a real crystal, are left out.", "An element's sites are numbered in the order in which the structure lists them.", "Wavevectors q are in the reciprocal axes of the conventional cell.", "Our tests of these vibrations against measurement had no crystal with a partly filled 4f shell in the core.", "The remaining notes are on the crystal's structure and ground state.", "Er is calculated as trivalent, with its 4f electrons held in the core, so their moment and levels are left out. Its PAW file is pslibrary's, regenerated with an added f projector that was set by agreement with VASP.", "The gap in r²SCAN is usually too narrow, but the 4f levels that are left out, above all Pr's and Tb's, can really lie inside a wide gap, and make the real one narrower still."], "caution": "The crystal's structure or ground state is in some doubt; see the notes after the results.", "values": {"conductivity_W_per_m_K": 1.7, "conductivity_by_axis_W_per_m_K": {"a": 1.8, "b": 1.6, "c": 1.4}, "principal_conductivities_W_per_m_K": [1.4, 1.6, 1.9], "isotopically_pure_conductivity_W_per_m_K": 1.7, "conductivity_in_100_nm_grains_W_per_m_K": 1.5, "conductivity_by_axis_within_one_100_nm_grain_W_per_m_K": {"a": 1.6, "b": 1.6, "c": 1.3}, "frequency_below_which_heat_is_carried_in_100_nm_grains_cm-1": {"50%": 62, "90%": 773}, "percent_of_heat_by_the_lowest_three_branches_in_100_nm_grains": 61, "lattice_thermal_diffusivity_mm2_per_s": 0.58, "isochoric_heat_capacity_MJ_per_m3_K": 2.89, "heat_carriers": {"median_free_path_nm": 8.8, "median_speed_km_per_s": 2.9, "median_lifetime_ps": 2.9, "percent_of_heat_capacity_that_carries_half_the_heat": 0.61}, "frequency_below_which_heat_is_carried_cm-1": {"50%": 57, "90%": 574}, "percent_of_heat_by_frequency_cm-1": {"0 to 200": 81, "200 to 400": 4, "400 to 600": 5, "600 to 800": 1, "800 to 1000": 2, "1000 to 1200": 4, "over 1200": 2}, "percent_of_heat_by_branch": {"1": 18, "2": 28, "3": 21, "4": 3, "5": 2, "6": 1, "7 to 108": 28}, "modes_that_carry_the_most_heat": [{"branch": 2, "at": "q = (0, 0, 1/5)", "equivalent_wavevectors": 2, "frequency_cm-1": 27, "speed_km_per_s": 3.1, "lifetime_ps": 25, "percent_of_heat": 4.8}, {"branch": 3, "at": "q = (1/3, 0, 0)", "equivalent_wavevectors": 2, "frequency_cm-1": 53, "speed_km_per_s": 5.7, "lifetime_ps": 7.1, "percent_of_heat": 4.5}, {"branch": 3, "at": "q = (1/3, 0, −1/5)", "equivalent_wavevectors": 2, "frequency_cm-1": 41, "speed_km_per_s": 5.2, "lifetime_ps": 8.5, "percent_of_heat": 4.2}, {"branch": 2, "at": "q = (1/3, 0, −1/5)", "equivalent_wavevectors": 2, "frequency_cm-1": 25, "speed_km_per_s": 3.2, "lifetime_ps": 16, "percent_of_heat": 3.1}, {"branch": 2, "at": "q = (0, 1/5, 1/5)", "equivalent_wavevectors": 4, "frequency_cm-1": 49, "speed_km_per_s": 3.9, "lifetime_ps": 5.3, "percent_of_heat": 3.0}, {"branch": 3, "at": "q = (0, 0, 1/5)", "equivalent_wavevectors": 2, "frequency_cm-1": 47, "speed_km_per_s": 5.1, "lifetime_ps": 5.2, "percent_of_heat": 2.7}, {"branch": 3, "at": "q = (0, 1/5, 0)", "equivalent_wavevectors": 2, "frequency_cm-1": 57, "speed_km_per_s": 5.4, "lifetime_ps": 3.0, "percent_of_heat": 2.3}, {"branch": 2, "at": "q = (1/3, 1/5, 0)", "equivalent_wavevectors": 4, "frequency_cm-1": 49, "speed_km_per_s": 3.3, "lifetime_ps": 5.2, "percent_of_heat": 2.1}], "heat_capacity_weighted_anharmonic_linewidth_percent_of_frequency": 4.0, "cubic_forces_at_classical_thermal_displacements_percent_of_harmonic": 18, "four_phonon_percent_of_heat_carrying_phonons_scattering": 22, "tunnelling_percent_of_conductivity": 35}, "structure": {"cell": {"a": 16.163, "b": 7.006, "c": 9.51, "beta": 125.93}, "sites": [["Li", "4e", 0, 0.2075, 0.25], ["Er", "4e", 0, 0.7039, 0.25], ["P", "8f", 0.1368, 0.051, 0.6155], ["P", "8f", 0.1453, 0.352, 0.1933], ["O", "8f", 0.0645, 0.0023, 0.4265], ["O", "8f", 0.0687, 0.4198, 0.2215], ["O", "8f", 0.1122, 0.2156, 0.6838], ["O", "8f", 0.1274, 0.3831, 0.0229], ["O", "8f", 0.1554, 0.1274, 0.2341], ["O", "8f", 0.2454, 0.076, 0.6494]], "relaxed_in": "r²SCAN", "starting_structure": "a calculated one from the Materials Project"}, "ground_state": {"method": "r²SCAN", "program": "our DFT code", "energy_above_hull_meV_per_atom": 0, "magnetic_order_without_4f_moments": "none"}, "notes_on_the_results": {"notes": ["The direction of the lowest principal value lies along c.", "The conductivity would be 23% higher without four-phonon scattering, and unchanged in the relaxation-time approximation.", "Our own correction for the longest sound waves, which phono3py's mesh samples poorly, gives 11% of the conductivity.", "The grains' walls are taken to scatter every phonon. The conductivity in grains includes 0.59 W/(m K) of tunnelling, which was calculated again with the walls' scattering added to the modes' widths. The values by axis within one grain include tunnelling.", "Tunnelling isn't calculated again for the mean values without four-phonon scattering and with one isotope of each element, but is held at 0.59 W/(m K).", "By the fitted force constants, the lowest optical mode at Γ is 72 cm⁻¹, with 64% of its kinetic energy on Er and 25% on O; and the lowest mode of the waves that double the cell, at q = (0, 0, 1/2), is 53 cm⁻¹, moving the atoms mostly along b, with 38% of its kinetic energy on O, 37% on Er and 24% on P (13% on P2 and 12% on P1). A mode can be low because its atoms are heavy, so these shares needn't show which atom is held most loosely.", "A separate calculation of its harmonic spectrum, by frozen waves, found no imaginary mode at its own wavevectors.", "The remaining notes are on the crystal's structure and ground state.", "Learned potentials relaxed some other structures of this formula and put them higher, and DFT didn't calculate them, so one may still be lower."]}, "run_times": {"this_property": ["Drawing of randomly displaced supercells: 5 s on 4 vCPUs (AMD EPYC).", "Our DFT code, r²SCAN single point, 74 runs: from 7 s (144 atoms, 1 k-point) to 45 s (144 atoms, 2×2×2 k-mesh) on 16 vCPUs, summing to 22 min.", "Our DFT code, r²SCAN DFPT permittivity and Born charges with their ground state (36 atoms, 24 k-points): 3.5 min on 16 vCPUs (AMD EPYC).", "phono3py and FourPhonon, phonon Boltzmann transport with three-phonon scattering and randomly sampled four-phonon processes, after a fit of force constants to given forces (36 atoms, 150 three-phonon q-points): 14 min on 16 vCPUs (AMD EPYC).", "Together these used 11 vCPU-hours."]}}